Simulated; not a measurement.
{"series": "Loss of a proton from Hf(IV) with 1 × phosphate, at a net charge of q", "what_changes": "the net charge q, by protons", "about": "These values are gathered from the members' own records, and the series may have further members that aren't given here. A pair of members is compared in the methods that have both. The methods disagree on it if two put it in opposite orders, each by more than any stated margin, and it's otherwise too close to tell if one is within that margin. Signs are counted likewise. A percentage is null where the mean size is within the margin. Agreement between methods doesn't show that they're right.", "quantities": [{"quantity": "pKa, with 12 outer waters", "methods_and_checks": ["Single points in def2-TZVPD and SMD water, with any CCSD(T) in a local approximation (DLPNO) and near its basis limit, on B3LYP-D4's structures and vibrations of the lowest forms that a learned potential proposed, at 25 °C. Any CCSD(T) has ωB97M-V's outer waters. All methods share their arrangements, which scatter by about 6 kJ/mol a solute, so small differences between members may be chance. Against 183 pKa values of complexes and oxoacids that were measured, or follow from measured constants, ωB97M-V's values with 12 outer waters were 1.6 powers of ten off on average (26% of their mean size), with a mean error of −0.3. The other methods' average misses were: PBE0-D3(BJ) 2.2, r²SCAN-D4 2.6, CCSD(T) 2.1 (on 81). Between like-charged cases that differ only in the ion or the ligand, the 1548 changes were off by 55% of their measured mean size, and 90% of the 1221 of a power of ten or more had the right sign. Within one oxidation state, the 563 changes were off by 80% of their measured mean size, and 85% of the 362 of a power of ten or more had the right sign. The check of ωB97M-V, whose marks were 2 powers of ten, 50% and 85%, was missed. "], "members": [{"member": "q = +2", "note": "[Hf(HPO₄)(H₂O)₆]²⁺ ⇌ [Hf(HPO₄)(OH)(H₂O)₄]⁺ + H₂O + H⁺.", "ωB97M-V": 1.6, "PBE0-D3(BJ)": -1.8, "r²SCAN-D4": -0.9, "CCSD(T)": 0.2}, {"member": "q = 0", "note": "[Hf(HPO₄)(OH)₂(H₂O)₃] ⇌ [Hf(HPO₄)(OH)₃(H₂O)₂]⁻ + H⁺.", "ωB97M-V": 4.0, "PBE0-D3(BJ)": 1.0, "r²SCAN-D4": 2.3, "CCSD(T)": 4.7}], "agreement": {"margin": 0.5, "all methods": {"on_each_member's_sign": {"agree": 1, "disagree": 1}, "on_each_pair's_order": {"agree": 1, "disagree": 0}}, "PBE0-D3(BJ) against ωB97M-V": {"on_each_member's_sign": {"agree": 1, "disagree": 1}, "on_each_pair's_order": {"agree": 1, "disagree": 0}, "mean_difference": -3.2, "mean_absolute_difference_as_percent_of_the_mean_size": 114.3, "mean_absolute_difference_in_changes_between_members_as_percent_of_their_mean_size": 16.7}, "r²SCAN-D4 against ωB97M-V": {"on_each_member's_sign": {"agree": 1, "disagree": 1}, "on_each_pair's_order": {"agree": 1, "disagree": 0}, "mean_difference": -2.1, "mean_absolute_difference_as_percent_of_the_mean_size": 75.0, "mean_absolute_difference_in_changes_between_members_as_percent_of_their_mean_size": 33.3}, "CCSD(T) against ωB97M-V": {"on_each_member's_sign": {"agree": 1, "disagree": 0, "too_close_to_tell": 1}, "on_each_pair's_order": {"agree": 1, "disagree": 0}, "mean_difference": -0.35, "mean_absolute_difference_as_percent_of_the_mean_size": 37.5, "mean_absolute_difference_in_changes_between_members_as_percent_of_their_mean_size": 87.5}}}, {"quantity": "pKa, with no outer waters", "methods_and_checks": ["Single points in def2-TZVPD and SMD water, with any CCSD(T) in a local approximation (DLPNO) and near its basis limit, on B3LYP-D4's structures and vibrations of the lowest forms that a learned potential proposed, at 25 °C. Each species' form was chosen by ωB97M-V, allowing for outer waters, and so needn't be its lowest without them, or in another method. Against 184 pKa values of complexes and oxoacids that were measured, or follow from measured constants, ωB97M-V's values with no outer waters were 3.7 powers of ten off on average (61% of their mean size), with a mean error of −1.6. The other methods' average misses were: PBE0-D3(BJ) 3.7, r²SCAN-D4 3.6, LC-ωPBE-D3(BJ) 3.8, CCSD(T) 4.3 (on 98). Between like-charged cases that differ only in the ion or the ligand, the 1583 changes were off by 91% of their measured mean size, and 87% of the 1256 of a power of ten or more had the right sign. Within one oxidation state, the 564 changes were off by 118% of their measured mean size, and 85% of the 363 of a power of ten or more had the right sign. The check of ωB97M-V, whose marks were 2 powers of ten, 50% and 85%, was missed. "], "members": [{"member": "q = +2", "note": "[Hf(HPO₄)(H₂O)₆]²⁺ ⇌ [Hf(HPO₄)(OH)(H₂O)₄]⁺ + H₂O + H⁺.", "ωB97M-V": -5.2, "PBE0-D3(BJ)": -3.7, "r²SCAN-D4": -3.8, "LC-ωPBE-D3(BJ)": -3.4, "CCSD(T)": -4.9}, {"member": "q = 0", "note": "[Hf(HPO₄)(OH)₂(H₂O)₃] ⇌ [Hf(HPO₄)(OH)₃(H₂O)₂]⁻ + H⁺.", "ωB97M-V": 1.7, "PBE0-D3(BJ)": 2.9, "r²SCAN-D4": 2.3, "LC-ωPBE-D3(BJ)": 3.8, "CCSD(T)": 4.1}], "agreement": {"margin": 0.5, "all methods": {"on_each_member's_sign": {"agree": 2, "disagree": 0}, "on_each_pair's_order": {"agree": 1, "disagree": 0}}, "PBE0-D3(BJ) against ωB97M-V": {"on_each_member's_sign": {"agree": 2, "disagree": 0}, "on_each_pair's_order": {"agree": 1, "disagree": 0}, "mean_difference": 1.35, "mean_absolute_difference_as_percent_of_the_mean_size": 39.1, "mean_absolute_difference_in_changes_between_members_as_percent_of_their_mean_size": 4.3}, "r²SCAN-D4 against ωB97M-V": {"on_each_member's_sign": {"agree": 2, "disagree": 0}, "on_each_pair's_order": {"agree": 1, "disagree": 0}, "mean_difference": 1.0, "mean_absolute_difference_as_percent_of_the_mean_size": 29.0, "mean_absolute_difference_in_changes_between_members_as_percent_of_their_mean_size": 11.6}, "LC-ωPBE-D3(BJ) against ωB97M-V": {"on_each_member's_sign": {"agree": 2, "disagree": 0}, "on_each_pair's_order": {"agree": 1, "disagree": 0}, "mean_difference": 1.95, "mean_absolute_difference_as_percent_of_the_mean_size": 56.5, "mean_absolute_difference_in_changes_between_members_as_percent_of_their_mean_size": 4.3}, "CCSD(T) against ωB97M-V": {"on_each_member's_sign": {"agree": 2, "disagree": 0}, "on_each_pair's_order": {"agree": 1, "disagree": 0}, "mean_difference": 1.35, "mean_absolute_difference_as_percent_of_the_mean_size": 39.1, "mean_absolute_difference_in_changes_between_members_as_percent_of_their_mean_size": 30.4}}}]}